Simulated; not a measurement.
{"formula": "YbPdSn", "space_group": "P-62m", "property": "band gap", "method": {"name": "HSE06, without phonons or spin–orbit coupling", "program": "dft", "known_error": "In our tests HSE06 closed several narrow gaps, of up to 0.3 eV, and an optical one of 0.75 eV. A zero can also be false where the real crystal has a lower symmetry."}, "notes": ["The remaining notes are on the crystal's structure and ground state.", "A real form can lie above another if it is made at high pressure or temperature. DFT can also misrank two forms, as r²SCAN puts rutile above anatase, and hcp Co above bcc.", "r²SCAN binds trivalent Yb too weakly, by about 0.6 eV for each Yb atom beyond its usual error, and divalent YbCl₂ by 0.4, in our tests against measurement. It also puts Yb's filled 4f levels too high, which narrows the gap of a compound of divalent Yb or closes it."], "caution": "The crystal's structure or ground state is in some doubt; see the notes after the results.", "values": {"band_gap_eV": 0.0, "band_gap_with_spin_orbit_eV": null}, "structure": {"cell": {"a": 7.631, "c": 3.859}, "sites": [["Yb", "3f", 0.4035, 0, 0], ["Pd", "1a", 0, 0, 0], ["Pd", "2d", "1/3", "2/3", 0.5], ["Sn", "3g", 0.7359, 0, 0.5]], "relaxed_in": "r²SCAN", "starting_structure": "a calculated one from the Materials Project"}, "ground_state": {"method": "r²SCAN", "program": "dft", "energy_above_hull_meV_per_atom": 19, "band_gap_eV": 0.0, "band_gap_with_spin_orbit_eV": 0.0, "magnetic_order": "none"}, "notes_on_the_results": {"notes": ["HSE06 with spin–orbit coupling wasn't run, since so plain a metal would have no gap with it either.", "The remaining notes are on the crystal's structure and ground state.", "The crystal lies 19 meV per atom above another structure of this formula, one from the Materials Project in space group Pnma.", "Spin–orbit coupling takes the ground state's density of states at the Fermi level from 1.07 to 2.15 per eV per atom. So large a change may come from a sharp peak, and is then unreliable."]}, "run_times": {"this_property": ["HSE06 single point with band energies (9 atoms, 112 k-points, bands at 8 k-points): 3.0 min on 16 vCPUs (AMD EPYC)."]}}